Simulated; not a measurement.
{"film": "amorphous In–Zn oxide (In:Zn = 1:1)", "defect": "an added H₂ molecule", "series": "H₂ molecules in amorphous In–Zn oxide (In:Zn = 1:1), from site to site", "method": "Plane-wave PAW DFT in our DFT code, at the one k-point (¼, ¼, ¼) and at the film's own fixed lattice. r²SCAN found the structures, with the middle of a smooth cutoff at 330 eV in the searches and then at 540 eV. HSE06, DD-PBE0 and HISS are single points at those structures, at 510 eV. DD-PBE0 has 1/ε∞ = 0.248 of exact exchange, by the film's calculated ε∞, and HISS is a double range-separated hybrid. An even number of electrons was relaxed without spin, and then tested for a lower magnetic state in r²SCAN, but in the hybrids only at saddles with a narrow gap. \"HSE06, relaxed\" is no single point, but has each structure converged again in HSE06. At each charge DFT relaxed starting structures about the site, and for a full shell that stayed there a learned potential proposed more. The lowest form at the site was taken, which needn't be the lowest in the cell. Where hops were searched, it then settled, step by step, into any lower minimum that it reaches with its electrons kept, either over less than 0.2 eV or, if that minimum is no hop away, by a way no higher than its lowest hop. Values are for the settled form unless they say otherwise. Only intact H₂ was searched, and a split pair may lie lower. Its turning is treated as a harmonic vibration, which is crude in a wide void. A formation energy has the Fermi level at the conduction edge, counts O from ½O₂ and H from ½H₂ at rest, and has Kumagai and Oba's correction for a charge's images. A level (q/q′) is the Fermi level at which those charges tie. Levels are counted from the same method's conduction edge in the perfect cell, with its atoms at rest, so a negative one is in the gap and a positive one in the band. That edge is at Γ, from a 2×2×2 mesh. Electrons that spread over more than a quarter of the atoms are the band's, and give no value. Atoms' shares and charges, lengths and harmonic wavenumbers are r²SCAN's. A free energy adds the ideal gas and three modes for each atom that comes or goes, and no other change in the film's vibrations or edges. To see whether the glass itself had relaxed, each full shell's form was undone, with any missing O put back in the best of up to 25 holes. A form one hop away wasn't, and may include such a gain. It's the end of one of the lowest few hops, and others may end lower. In, Ga and Zn count as bonded to O within 2.65, 2.35 and 2.5 Å, and to H within 2.45, 2.2 and 2.25. A bond to O is broken or made if it passes that by 0.15 Å on both sides. Coordinates are in Å from the O, the vacant site, the H or the middle of two H.", "film's_making": "The film is modelled by 7 cubic, periodic and stoichiometric cells of 162 atoms, with no surface and no hydrogen of their own. A learned potential cooled each from a melt, at 10 K/ps from 1,900 to 700 K, at no pressure. 5 more of this film's cells were dropped for beginning to crystallise. r²SCAN relaxed the cells to zero pressure, though a cube keeps a shear stress of about 1 GPa, and aged them: it put a vacancy (neutral, and +2) or a proton at each O, or a hydride beside each metal atom, relaxed, undid that and relaxed again, and kept any form that was over 0.04 eV lower with no O–O or metal–metal bond. A wider search can still find lower ones. A sputtered or ALD film isn't made so, and its structure may differ.", "known_errors": "At 34 sites r²SCAN's search was repeated with twice the effort and another seed. Of their 60 forms, 49 kept their energy within 0.05 eV. Seven came out lower, by up to 0.4 eV (about 30% of r²SCAN's gap), and four higher, by up to 0.75. Forms in five compositions were relaxed again in cells eight times as large, in r²SCAN at the lower cutoff and with no new search. Some bare vacancies then gave their electrons to the band, and fell by 0.4 to 1.5 eV (30% of r²SCAN's gap or more), so the small cell can hold forms that a film wouldn't. They were all three neutral ones whose filled level lay within 0.3 eV of the conduction edge, three of 13 from there to 0.7, and seven of nine at +1 within 0.6, but none of 13 deeper forms. With electrons kept at the defect, 39 levels moved by 0.05 eV (root mean square; 4% of that gap), and 81 formation energies by 0.06, but 20 others, in which more than five atoms move over 0.5 Å, by 0.18 (15%). At the same structures, 16 r²SCAN levels differed in VASP by 0.04 eV, and 40 formation energies by 0.07 (root mean squares; 3 and 5% of the gap). From each method's conduction edge, 29 levels lay on average 0.57 eV higher in r²SCAN than in the RPA with G₀W₀'s edge, and 0.40 higher in HSE06 (19 and 14% of G₀W₀'s gap). DD-PBE0's and HISS's differed from the RPA's by 2 and 5% of it (root mean squares), though their gaps are 17% wider.", "lab_check": "We found no measured energy of H₂ in such a film, so that is unchecked. In crystalline ZnO, r²SCAN's harmonic H–H stretch was 1.4% under the one that measured lines imply.", "cell": {"atoms": "In36 Zn36 O90", "side_Å": 12.76, "film's_density_g/cm³": 6.32}, "site": "cell 4, site 96, an O that was chosen beside its cell's widest void", "cell's_gap_eV": {"r²SCAN": 0.91, "HSE06": 1.94, "DD-PBE0": 2.61, "HISS": 2.85, "HSE06, relaxed": 2.01}, "charges": [{"charge": "0", "starting_structures": "33, of which 6 went to another place or bonding", "hydrogen_is": "H₂", "hydrogen": [{"nearest_O_Å": 2.239, "other_H_Å": 0.753, "Bader_charge_e": 0.02}, {"nearest_O_Å": 2.316, "its_metals": "In at 2.41 Å (5 O)", "other_H_Å": 0.753, "Bader_charge_e": -0.04}], "from_the_chosen_site_Å": 2.47, "film's_change": {"furthest_move": "O by 0.11 Å"}, "atoms_within_3.5_Å_xyz": "H -0.01 0.18 -0.33; H 0.01 -0.18 0.33; In 1.99 1.08 0.84; O -1.97 -1.62 -0.18; O 0.84 0.77 -2.31; O 1.29 -0.27 2.26; O -1.86 1.54 -1.05; Zn 1.74 -1.02 -1.71; Zn -2.36 -0.60 1.45; O 0.51 2.48 1.38; Zn -2.55 -0.25 -1.34; O 2.94 -0.50 -0.29; Zn -0.55 -2.89 -0.63; O 0.15 -2.07 -2.23; Zn 0.31 -1.90 2.43; In -1.67 2.70 0.76; O 0.38 -3.28 1.07; O -2.81 1.21 1.69", "H's_wavenumbers_cm⁻¹": [4193, 725, 610, 490, 373, 338], "formation_energy_eV": {"r²SCAN": 0.27, "HSE06": 0.38, "DD-PBE0": 0.37, "HISS": 0.29, "HSE06, relaxed": 0.38}, "a_lower_form_one_hop_away": {"hop": "from H₂ to one H on metal and a hydroxyl", "barrier_in_r²SCAN_eV": 0.27, "formation_energy_eV": {"r²SCAN": 0.21, "HSE06": 0.23, "DD-PBE0": 0.22, "HISS": 0.15, "HSE06, relaxed": 0.22}}, "to_add_for_a_free_energy_eV": {"for its H, against 0.05 bar of H₂": {"100 °C": 0.63, "250 °C": 0.84, "400 °C": 1.06}}}], "repeats": [{"method": "r²SCAN in VASP 6.6.1, with its usual PAW potentials (In_d, Ga_d, Zn, O and H), at 600 eV and at the same k-point and structures. Where a filled level lies within 0.5 eV of the conduction edge, the lower of a singlet and a triplet is taken. A charged cell's PBEsol start warns of BRMIX, as it begins from neutral atoms. The gases, the alignment, the gap and the edge are VASP's own, the last two from a run at Γ alone.", "cell's_gap_eV": 0.87, "formation_energy_by_charge_eV": {"0": 0.28}}], "note_on_the_runs": "A run of rough relaxations has up to four, with the time of all and the steps of the longest.", "run_times": ["rough r²SCAN relaxations of a search, in our DFT code, 10 runs (162 to 164 atoms): 60 to 524 s each on 8 vCPUs (AMD EPYC).", "relaxations with a learned potential, and not DFT (164 atoms): 7 s on one shared H100.", "r²SCAN relaxation and single point, in our DFT code (164 atoms): 233 s on 8 vCPUs (AMD EPYC).", "single points in HSE06, DD-PBE0, HISS, with the search for lower states, in our DFT code, 2 runs (162 to 164 atoms): 43 to 47 s each on one H200.", "HSE06 relaxation and single point, in our DFT code, 2 runs (162 to 164 atoms): 24 to 29 s each on one H200.", "r²SCAN force constants by finite differences, in our DFT code (164 atoms): 424 s on 8 vCPUs (AMD EPYC).", "the molecule H₂ in each method, in our DFT code (2 atoms): 56 s on one H200.", "rough r²SCAN relaxations of a search, in our DFT code (162 atoms): 11 s on one H200.", "r²SCAN relaxation and single point, in our DFT code (162 atoms): 17 s on one H200.", "single points in r²SCAN, HSE06, DD-PBE0, HISS, with the search for lower states, in our DFT code (162 atoms): 127 s on one H200.", "single points in HSE06, with the search for lower states, in our DFT code (162 atoms): 40 s on one H200."]}